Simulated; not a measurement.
{"formula": "BaSb2S4", "space_group": "P2_1/c", "property": "refractive index and optical absorption", "method": {"name": "r²SCAN+rVV10 by independent particles, moved to HSE06's gap, without excitons, local fields, phonons or spin–orbit coupling", "program": "dft", "known_error": "In our tests on 54 crystals with direct gaps over 1.2 eV, it missed the refractive index measured below the gap by 3% on average, while Abbe numbers were about a quarter too high, and absorption near the edge was often only half the measured."}, "notes": ["If p, d or f levels of Sb form a band edge, spin–orbit coupling mixes them, which can brighten a weak or forbidden transition, though not one that parity forbids.", "The onsets share the error of HSE06's gap. In our tests on 150 semiconductors to which it gave 1 to 4 eV, HSE06 missed the measured gap by 0.3 eV on average, and was up to about 1 eV too narrow in ionic ones.", "Coordinates of k are in the reciprocal axes of the conventional cell.", "The remaining notes are on the crystal's structure and ground state.", "The gap in r²SCAN+rVV10 is typically 20 to 30% too narrow, by our tests."], "values": {"refractive_index_at_long_wavelengths": 2.83, "electronic_permittivity": 8.03, "refractive_index_at_589_nm": 3.24, "refractive_index_at_589_nm_by_polarisation": {"at 36° from c": 3.02, "along b": 3.1, "at 25° from a": 3.57}, "birefringence_at_long_wavelengths": 0.325, "birefringence_at_589_nm": 0.545, "abbe_number": null, "onset_of_direct_absorption_at_1_per_μm_eV": 2.32, "onset_above_band_gap_eV": 0.15, "onset_of_direct_absorption_at_10_per_μm_eV": 2.71, "direct_absorption_at_589_nm_per_μm": 0, "efficiency_of_an_ideal_solar_cell_0.5_μm_thick_by_direct_absorption_percent": 14.7}, "structure": {"cell": {"a": 8.977, "b": 8.211, "c": 20.525, "beta": 100.95}, "sites": [["Ba", "4e", 0.0183, 0.0529, 0.2981], ["Ba", "4e", 0.4778, 0.5428, 0.1912], ["Sb", "4e", 0.0757, 0.7031, 0.9693], ["Sb", "4e", 0.1991, 0.5237, 0.6241], ["Sb", "4e", 0.3464, 0.0023, 0.886], ["Sb", "4e", 0.3546, 0.1553, 0.504], ["S", "4e", 0.0037, 0.1633, 0.1517], ["S", "4e", 0.1302, 0.0052, 0.5739], ["S", "4e", 0.156, 0.1525, 0.9634], ["S", "4e", 0.2438, 0.6756, 0.7291], ["S", "4e", 0.2686, 0.1548, 0.7839], ["S", "4e", 0.278, 0.5559, 0.9152], ["S", "4e", 0.4227, 0.1543, 0.1536], ["S", "4e", 0.4626, 0.7066, 0.5604]], "relaxed_in": "r²SCAN+rVV10", "starting_structure": "a measured one from the Crystallography Open Database"}, "ground_state": {"method": "r²SCAN+rVV10", "program": "dft", "energy_above_hull_meV_per_atom": 0, "magnetic_order": "none"}, "notes_on_the_results": {"notes": ["Every transition is moved up by 0.42 eV, which makes the least direct gap 2.31 eV, as in HSE06. The band gap in HSE06 is 2.17 eV, and without phonons nothing is absorbed between the two.", "The transition across r²SCAN+rVV10's least direct gap, at a point near k = (0.39, 0.1, 0.29), is weak: its Kane energy 2|p|²/m is 0.07 eV, as a mean over polarisations. The first transition at that point whose mean Kane energy is 1 eV or more lies 0.57 eV higher.", "The polarisations' onsets lie close together: their spread, from where one reaches 1 per μm to where all do, is 0.08 eV.", "Up to 9 eV, the mean ε₂, smoothed, has a peak of 11 at 4.4 eV.", "The mean index rises by 0.4318 from 656 to 486 nm, for an Abbe number of 5.2, which doesn't count, since the crystal absorbs at or near those wavelengths.", "Sunlight (AM1.5G) offers 11.1 mA/cm² above the band gap of 2.17 eV, of which a film 500 nm thick on a mirror, with no reflection at its front, absorbs 8.6 by direct transitions. With only the radiative loss of a perfect absorber with that gap, a film's efficiency would be 14.7%."]}, "run_times": {"this_property": ["HSE06 single point with band energies (56 atoms, 4 k-points, bands at 9 k-points): 2.4 min on 32 vCPUs (AMD EPYC).", "r²SCAN+rVV10 single point with independent-particle optics, 2 runs (56 atoms, 18 k-points): 87 s (1 k-point for the optics, 138 empty bands) and 52 min (305 empty bands) on 16 vCPUs (AMD EPYC).", "Together these used 16 vCPU-hours."]}}